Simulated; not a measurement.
{"material": "amorphous Al₃₈B₃₇Si₂₅ oxide", "nominal_atomic_percent": {"Al": 14.48, "B": 14.1, "O": 61.9, "Si": 9.52}, "how_its_cells_were_made": "The learned potential PET-MAD-S 1.6 cooled 6 melts of about 98 atoms (starting temperature 4200 to 4500 K) at 110 to 120 K/ps, with its pressure corrected to DFT's, to 45% of their starting temperature, and then to 300 K in a few ps. VASP, in r²SCAN+rVV10 without spin, then relaxed each glass's atoms and volume at 0 K. Springs kept the hot anions from pairing. So fast a quench leaves more disorder than a real glass has, and the composition may really crystallise or unmix.", "caution": "Some of these results are doubtful; see the notes after them.", "cell": "Number 4 of 6. One cell's values scatter about the glass's.", "atoms_in_the_cell": {"Al": 15, "B": 13, "O": 60, "Si": 9}, "structure": {"method": "A learned potential's quench, last relaxed in r²SCAN+rVV10 by our DFT code.", "cubic_cell_side_angstrom": 10.811, "positions_angstrom": {"Al": [[6.52, 8.62, 5.01], [4.28, 1.49, 9.7], [7.74, 10.6, 10.29], [1.73, 4.07, 5.54], [5.91, 4.63, 2.4], [1.07, 1.81, 10.05], [8.06, 9.75, 2.15], [8.5, 10.13, 7.6], [3.3, 3.87, 9.21], [6.79, 1.87, 7.82], [5.41, 6.26, 9.53], [10.27, 2.65, 5.23], [0.16, 4.86, 2.89], [8.1, 4.15, 7.17], [10.46, 6.91, 9.46]], "B": [[3.98, 2.28, 7.22], [7.31, 7.09, 2.6], [1.75, 3.98, 0.85], [9.98, 0.2, 4.1], [2.6, 6.13, 10.04], [3.07, 4.55, 3.04], [5.71, 3.82, 0.09], [3.69, 0.23, 5.91], [8.01, 2.75, 9.84], [0.04, 2.91, 7.54], [9.56, 4.49, 0.21], [3.99, 7.83, 0.41], [10.12, 6.64, 4.23]], "O": [[4.88, 8.22, 5.3], [3.03, 9.93, 6.32], [7.58, 3.37, 8.64], [6.16, 4.95, 10.33], [5.11, 7.63, 10.51], [1.27, 2.76, 0.71], [2.84, 7.09, 0.23], [0.95, 2.71, 6.5], [3.67, 3.55, 7.48], [0.7, 0.18, 10.51], [4.95, 9.16, 7.78], [5.02, 1.62, 8.03], [6.75, 6.08, 2.01], [0.35, 3.86, 4.34], [4.75, 0.29, 2.44], [9.27, 10.31, 3.36], [7.22, 9.46, 8.99], [1.49, 6.58, 9.04], [6.77, 4.39, 4.06], [10.07, 4.58, 1.45], [7.83, 5.54, 6.22], [9.66, 3.37, 6.88], [2.15, 4.7, 10.52], [9.84, 9.61, 6.66], [7.73, 0.72, 7.04], [3.35, 7.26, 7.16], [4.68, 3.14, 10.23], [2.68, 2.08, 9.36], [6.15, 3.35, 1.28], [6.73, 9.93, 3.74], [4.07, 8.87, 1.35], [7.05, 7.1, 4.14], [10.72, 0.97, 4.77], [9.73, 7.49, 5.2], [4.56, 0.09, 10.57], [8.83, 3.28, 10.74], [4.79, 0.09, 5.11], [4.21, 4.85, 2.42], [1.54, 5.32, 6.71], [8.1, 8.04, 2.18], [6.36, 6.91, 8.25], [9.31, 10.59, 9.17], [7.27, 8.81, 6.6], [1.03, 7.92, 6.71], [9.13, 5.63, 3.87], [9.76, 5.43, 10.06], [1.87, 4.54, 2.17], [0.1, 2.61, 8.82], [6.66, 10.14, 0.98], [8.69, 2.66, 4.48], [9.7, 7.2, 7.9], [9.06, 10.26, 0.71], [10.56, 8.43, 10.3], [3.37, 1.51, 6.29], [2.96, 4.25, 4.34], [3.73, 5.64, 9.23], [6.26, 1.82, 3.91], [7.34, 1.51, 9.84], [6.82, 3.07, 6.33], [0.43, 6.49, 3.55]], "Si": [[1.86, 6.72, 7.37], [10.28, 10.0, 10.37], [7.16, 2.85, 4.74], [10.23, 8.07, 6.64], [7.72, 5.68, 4.66], [6.4, 8.48, 7.98], [5.62, 0.35, 3.78], [4.0, 8.61, 6.57], [4.99, 10.19, 1.11]]}}, "density": {"method": "The volume that VASP's r²SCAN+rVV10 gave after the learned potential's quench.", "known_error": "It was 4% from the measured density (root mean square) in 45 oxide glasses and dense films.", "g_per_cm3": 2.31}, "thermal_conductivity": {"method": "Calculated by the harmonic theory of Allen and Feldman, in r²SCAN+rVV10 without spin, by our plane-wave PAW DFT code. That relaxed the cell's atoms again at its volume, to 0.003 eV/Å, and found its force constants by perturbation theory, at 500 eV and Γ. They were interpolated to 4×4×4 wavevectors, with the long-ranged forces of the Born charges. A mode's diffusivity sums its couplings to the others by the heat flux, and we gave that sum's delta function a Gaussian's standard deviation of 1.7 meV, which is four spacings of the lower half of the modes. The modes have Bose–Einstein statistics, and the structure is frozen at every temperature. Anharmonicity, the long free paths of sound waves, any electrons' heat and a film's interfaces are left out.", "known_error": "It usually reads low, and it failed its check on films. For about 55 bulk oxide glasses at room temperature, it gave a median 0.8 of the measured value, and 0.65 to 1.1 for eight in ten. About a quarter of those were measured as diffusivities, which we multiplied by our own heat capacities. For 19 oxide and nitride films the median was 0.8 too, but that range was 0.5 to 1.6, and it predicted the changes between one laboratory's films no better than assuming none. In–Zn and In–Ga–Zn oxides read 0.45 to 0.75, and no oxide of Hf or Zr could be checked. Other temperatures are nearly unchecked, and the cold values can be much lower still, as Si₃N₄'s was at 100 K.", "at_300_k_w_per_m_k": 0.776, "along_x_y_and_z_at_300_k_w_per_m_k": [0.656, 0.847, 0.825], "by_temperature_w_per_m_k": {"100 K": 0.376, "150 K": 0.526, "200 K": 0.635, "250 K": 0.715, "300 K": 0.776, "400 K": 0.859, "500 K": 0.91, "600 K": 0.943}}, "dielectric_response": {"method": "Perturbation theory in r²SCAN+rVV10 by our DFT code, on a shifted 2×2×2 mesh, with the ions' part from the harmonic modes at Γ. One soft mode can dominate that part in a cell.", "known_error": "These weren't themselves checked against measurements. In 356 oxide cells both constants were a median 2% above those of a method in VASP, whose static constant erred by about 25% against measured oxides. That one was 1.6 to 1.8 times too high for five of nine films with much La or Zr, and only 0.4 to 0.6 of the four highest measured constants, those of Nb₂O₅, SrTa₂O₆, LaLuO₃ and a bismuth borate.", "electronic_dielectric_constant": 2.3, "static_dielectric_constant": 4.8, "mean_born_charges_e": {"Al": 2.72, "B": 2.15, "O": -1.61, "Si": 3.11}}, "notes_on_the_results": {"caution": ["In this cell, as last relaxed in r²SCAN+rVV10 by our DFT code, boron has only two neighbours within 2 Å at 1 of 13 sites. The learned potential's fast quench often leaves such atoms, which a real glass needn't have. In r²SCAN+rVV10, cells with them typically have a harmonic mode at 1,800 to 2,100 cm⁻¹, which cells without them lack."]}, "run_times": ["r²SCAN+rVV10 relaxation, perturbation theory with a field and Allen–Feldman sums in our DFT code (97 atoms): 360 s on 16 vCPUs (AMD EPYC)."]}